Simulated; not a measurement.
{"formula": "Hg2TcF5", "space_group": "C2/m", "property": "orbital make-up of the electronic states", "method": {"name": "r²SCAN+rVV10, with Löwdin's projections of the states", "program": "our DFT code", "known_error": "In our tests on 61 crystals, our DFT code and VASP agreed within 0.05 eV on a centre and 1 point on a share nine times in ten, but another choice of orbitals often changes a share by 10 to 60% of itself, and typically moves a centre by 0.1 eV, or by 0.3 for an early metal's d and 0.7 for a metal's p."}, "notes": ["Our DFT code projects the states on free atoms' orbitals, made orthogonal by Löwdin's method, and our own script averages over energy, so counts and shares are approximate.", "A shell's centre is the mean energy of the middle 80% of its filled states, over all its element's atoms, and its marks are the means around their 10% and 90% points. Its count includes its share of the bonds, so a formally empty shell has one too.", "What a shell has below the lowest energy that is counted, as in the 2s bands of N, O and F, is left out, so its count can be short.", "Energies are from the Fermi level, and states are counted down to −12 eV, or −17 for Hg 5d. A shell may have gaps between its marks, so its centre is a mean and needn't be a level. Weight in a distant band can pull a mark far out, and the centre too.", "Densities of states are of both spins, and are converged to about 5%, except beside narrow peaks and in dips. Those at the Fermi level are averaged over about 0.1 eV, so beside a steep edge they take in its tail.", "These states are calculated without spin–orbit coupling, which would split Hg 5d.", "The remaining notes are on the crystal's structure and ground state.", "Without a U, r²SCAN+rVV10 can turn an insulating oxide or halide with moments into a metal.", "r²SCAN+rVV10 can give a metal moments that are too large, or that the real one lacks, and can choose the wrong order."], "caution": "Some of these results are doubtful; see the notes after them.", "values": {"filled_shells": {"Hg 5d": {"electrons_per_atom": 10.0, "centre_eV": -6.87, "lower_mark_eV": -8.1, "upper_mark_eV": -5.6}, "Tc 4d": {"electrons_per_atom": 4.6, "centre_eV": -4.54, "lower_mark_eV": -8.1, "upper_mark_eV": -1.4}, "F 2p": {"electrons_per_atom": 5.6, "centre_eV": -5.79, "lower_mark_eV": -7.8, "upper_mark_eV": -4.1}}, "states_at_the_fermi_level_per_eV_per_atom": 0.11, "mean_states_per_eV_per_atom_in_ranges_from_the_fermi_level": {"−1.5 to 0 eV": 0.11, "−0.3 to 0 eV": 0.11, "0 to 0.3 eV": 0.14, "0 to 1.5 eV": 0.28}, "shares_at_the_fermi_level_percent": {"Tc 4d": 28, "F 2p": 9, "Hg 5d": 2, "the rest": 60}, "states_at_the_fermi_level_per_eV_per_atom_of_its_element": {"Hg 5d": 0.01, "Tc 4d": 0.25, "F 2p": 0.017}}, "structure": {"cell": {"a": 4.169, "b": 12.033, "c": 5.848, "beta": 108.57}, "sites": [["Hg", "4g", 0, 0.3195, 0], ["Tc", "2c", 0, 0, 0.5], ["F", "2d", 0, 0.5, 0.5], ["F", "4h", 0, 0.1589, 0.5], ["F", "4i", 0.1848, 0, 0.8506]], "relaxed_in": "r²SCAN+rVV10", "starting_structure": "a calculated one from the Alexandria database"}, "ground_state": {"method": "r²SCAN+rVV10", "program": "our DFT code", "energy_above_hull_meV_per_atom": 60, "magnetic_order": "ferromagnetic", "kind_of_order_is_decided_in_this_method": false}, "notes_on_the_results": {"notes": ["Within 1.5 eV of the Fermi level the density of states, per eV and atom and averaged over about 0.1 eV, is highest (0.76) at the upper end of that range. Within 1.5 eV of the Fermi level it is lowest (0.055) at −0.60 eV.", "The rest of the states lies in shells that aren't named, such as most elements' outer s, or in no orbital, as between the atoms. At the Fermi level it is so large that the named shells are a poor description. Most metals' empty p shells aren't projected on, so their neighbours' counts and shares take in part of that weight.", "The remaining notes are on the crystal's structure and ground state.", "The crystal's relaxation began in space group Cm with 8 atoms in the primitive cell, and ended within 0.03 Å of the higher symmetry of space group C2/m.", "The crystal's strongest bonds, judged by their lengths, formed chains before its relaxation, and now form a three-dimensional network.", "The magnetic order is undecided, since the lowest states are too close to rank with confidence."]}, "run_times": {"this_property": ["Our DFT code, r²SCAN+rVV10 single point with density of states (8 atoms, 700 k-points, 3,888-point k-mesh for the density of states, spin-polarised): 58 s on 16 vCPUs (AMD EPYC)."]}}